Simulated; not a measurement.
{"formula": "CuZn3O(PO4)2", "space_group": "C2/m", "property": "phonon spectrum", "method": {"name": "harmonic phonons by finite displacements in r²SCAN", "program": "Our DFT code for the forces and phonopy 4.13 for the interpolation, with our own scripts for the force constants and sums", "known_error": "In our tests of r²SCAN, 11 of 136 crystals with a measured structure had an imaginary mode, and in 7 crystals whose lowest mode was at 20i to 73i cm⁻¹, VASP's lay within 9 cm⁻¹ of it."}, "notes": ["The LO–TO splitting is from Born charges and ε∞ found by perturbation theory in our DFT code with PBEsol+U, on the crystal as relaxed in PBEsol+U, with a U of 7 eV on Cu, so the longitudinal modes and the highest frequency are less sure than the rest.", "The optical frequencies at Γ are without the shift of the longitudinal modes.", "The zone's boundary is listed only where a wave doubles the cell.", "A negative frequency is an imaginary one.", "Wavevectors q are in the reciprocal axes of the conventional cell.", "The remaining notes are on the crystal's structure and ground state.", "r²SCAN can choose the wrong magnetic order, or give one to a crystal that really has none."], "caution": "Some of these results are doubtful; see the notes after them.", "values": {"has_imaginary_modes": null, "highest_frequency_cm-1": 1207, "optical_frequencies_at_gamma_cm-1": [32, 39, 62, 74, 92, 96, 96, 101, 106, 106, 112, 128, 134, 137, 138, 144, 151, 155, 160, 162, 166, 167, 178, 185, 191, 195, 213, 219, 223, 226, 235, 238, 266, 275, 284, 305, 307, 328, 333, 344, 350, 355, 362, 383, 392, 397, 401, 408, 430, 437, 443, 451, 460, 471, 486, 501, 513, 521, 526, 542, 558, 562, 567, 573, 581, 605, 606, 617, 620, 625, 627, 879, 890, 900, 932, 935, 944, 949, 956, 1017, 1043, 1072, 1078, 1114, 1119, 1173, 1174], "highest_longitudinal_frequency_at_gamma_cm-1": 1205, "frequencies_at_zone_boundary_cm-1": {"q = (0, 0, 1/2)": [14, 24, 46, 60, 66, 68, 77, 97, 103, 103, 107, 110, 110, 124, 128, 131, 133, 138, 141, 148, 152, 160, 165, 172, 176, 181, 189, 194, 201, 201, 224, 227, 227, 233, 240, 245, 281, 284, 302, 316, 329, 333, 344, 355, 357, 377, 387, 393, 395, 397, 415, 430, 436, 446, 451, 458, 470, 488, 498, 520, 522, 536, 542, 559, 563, 572, 581, 583, 606, 608, 618, 619, 626, 630, 881, 891, 921, 933, 940, 949, 953, 955, 1017, 1062, 1073, 1078, 1113, 1121, 1173, 1207], "q = (1, 0, 1/2)": [24, 40, 55, 74, 88, 89, 96, 110, 112, 114, 119, 125, 136, 139, 139, 141, 149, 152, 153, 163, 164, 165, 172, 176, 184, 184, 188, 200, 218, 218, 224, 228, 231, 248, 249, 251, 259, 265, 269, 276, 291, 309, 310, 311, 336, 358, 361, 370, 388, 402, 407, 421, 461, 461, 470, 471, 488, 489, 493, 509, 515, 525, 537, 553, 567, 578, 584, 595, 603, 613, 621, 623, 636, 639, 887, 888, 891, 929, 930, 933, 972, 999, 1024, 1031, 1107, 1109, 1121, 1123, 1162, 1172], "q = (1, 0, 0)": [35, 44, 62, 82, 96, 105, 109, 112, 113, 115, 115, 116, 122, 123, 128, 128, 134, 147, 147, 149, 164, 180, 181, 182, 187, 188, 189, 201, 216, 222, 224, 225, 228, 240, 244, 254, 263, 265, 274, 282, 289, 306, 309, 325, 332, 349, 369, 372, 387, 402, 406, 421, 456, 464, 472, 474, 487, 489, 494, 509, 516, 527, 535, 553, 569, 579, 586, 592, 602, 612, 619, 622, 637, 640, 886, 887, 889, 929, 932, 932, 972, 1002, 1024, 1028, 1085, 1112, 1125, 1133, 1169, 1172], "q = (1/2, 1/2, 1/2)": [52, 56, 73, 75, 88, 90, 100, 101, 106, 113, 114, 115, 118, 121, 122, 129, 138, 144, 152, 152, 158, 162, 170, 176, 186, 188, 197, 201, 204, 206, 221, 229, 230, 233, 243, 248, 263, 269, 284, 298, 306, 311, 326, 342, 361, 361, 383, 384, 394, 397, 402, 434, 435, 457, 461, 474, 475, 494, 502, 510, 520, 524, 536, 565, 570, 572, 578, 579, 610, 614, 615, 628, 628, 635, 885, 894, 908, 924, 935, 938, 948, 1003, 1025, 1035, 1082, 1093, 1120, 1136, 1171, 1179], "q = (1/2, 1/2, 0)": [55, 65, 70, 75, 79, 88, 92, 98, 99, 107, 109, 114, 120, 122, 123, 129, 135, 140, 143, 153, 161, 163, 164, 180, 185, 188, 198, 200, 208, 210, 221, 225, 238, 241, 248, 250, 257, 274, 292, 295, 308, 309, 324, 341, 351, 364, 376, 389, 392, 396, 405, 436, 437, 452, 458, 471, 484, 492, 504, 509, 519, 523, 540, 563, 570, 570, 579, 583, 610, 613, 614, 627, 632, 633, 883, 892, 907, 926, 935, 936, 948, 1000, 1020, 1041, 1087, 1090, 1116, 1142, 1162, 1187]}, "dispersion_cm-1": {"(ζ, 0, 0)": {"ζ = 0": [0, 0, 0, 32, 39, 62, 74, 92, 96, 101, 106, 106, 112, 117, 128, 134, 138, 140, 150, 151, 155, 160, 161, 167, 170, 178, 185, 191, 195, 213, 223, 226, 235, 235, 238, 266, 284, 290, 307, 308, 333, 344, 346, 353, 355, 362, 383, 392, 397, 401, 408, 437, 441, 443, 456, 460, 471, 486, 501, 517, 521, 527, 542, 558, 562, 567, 573, 581, 606, 612, 617, 620, 627, 627, 879, 895, 914, 932, 935, 949, 956, 982, 1017, 1044, 1078, 1114, 1119, 1119, 1174, 1180], "ζ = 1/3*": [-34, 21, 39, 62, 74, 83, 85, 94, 100, 104, 108, 112, 113, 122, 130, 133, 136, 136, 150, 150, 154, 162, 163, 175, 180, 181, 181, 191, 198, 212, 213, 231, 232, 235, 241, 259, 271, 287, 305, 309, 324, 325, 338, 354, 355, 361, 378, 387, 391, 399, 399, 440, 444, 449, 454, 467, 477, 489, 498, 516, 519, 527, 538, 557, 565, 571, 575, 581, 611, 613, 616, 623, 624, 632, 880, 896, 914, 928, 932, 939, 965, 983, 1019, 1039, 1082, 1114, 1120, 1122, 1167, 1185], "ζ = 1/2*": [-24, 26, 59, 61, 87, 91, 95, 101, 106, 109, 111, 112, 114, 126, 131, 133, 136, 143, 145, 150, 154, 167, 171, 178, 180, 181, 192, 195, 198, 206, 216, 229, 230, 234, 247, 251, 262, 284, 301, 308, 309, 320, 325, 347, 353, 365, 365, 379, 389, 398, 402, 433, 450, 454, 461, 473, 476, 490, 496, 516, 516, 526, 536, 556, 567, 574, 578, 582, 613, 614, 615, 622, 628, 635, 881, 895, 907, 928, 933, 934, 968, 986, 1021, 1036, 1085, 1114, 1121, 1126, 1164, 1184], "ζ = 1": [35, 44, 62, 82, 96, 105, 109, 112, 113, 115, 115, 116, 122, 123, 128, 128, 134, 147, 147, 149, 164, 180, 181, 182, 187, 188, 189, 201, 216, 222, 224, 225, 228, 240, 244, 254, 263, 265, 274, 282, 289, 306, 309, 325, 332, 349, 369, 372, 387, 402, 406, 421, 456, 464, 472, 474, 487, 489, 494, 509, 516, 527, 535, 553, 569, 579, 586, 592, 602, 612, 619, 622, 637, 640, 886, 887, 889, 929, 932, 932, 972, 1002, 1024, 1028, 1085, 1112, 1125, 1133, 1169, 1172]}, "(0, ζ, 0)": {"ζ = 0": [0, 0, 0, 39, 62, 64, 74, 92, 96, 96, 102, 106, 110, 112, 134, 134, 137, 138, 144, 151, 155, 160, 162, 166, 167, 178, 185, 191, 195, 213, 219, 226, 226, 237, 247, 266, 275, 284, 305, 307, 328, 333, 350, 355, 359, 362, 383, 392, 397, 408, 416, 430, 437, 443, 451, 460, 471, 500, 512, 513, 521, 526, 542, 562, 567, 571, 573, 581, 605, 606, 617, 623, 625, 627, 879, 890, 900, 932, 935, 944, 949, 1011, 1017, 1043, 1072, 1078, 1114, 1149, 1173, 1174], "ζ = 1/6*": [-17, 18, 44, 55, 61, 71, 77, 90, 95, 97, 104, 112, 114, 115, 134, 134, 135, 136, 148, 152, 154, 158, 165, 166, 171, 178, 183, 192, 193, 209, 219, 225, 230, 235, 246, 265, 273, 282, 305, 306, 325, 331, 344, 356, 360, 362, 383, 392, 394, 407, 415, 430, 438, 444, 450, 464, 471, 499, 512, 512, 521, 526, 543, 561, 567, 572, 573, 582, 604, 608, 616, 625, 626, 628, 880, 890, 899, 933, 936, 941, 951, 1009, 1020, 1042, 1072, 1080, 1114, 1148, 1173, 1174], "ζ = 1/2*": [37, 53, 59, 76, 87, 91, 92, 104, 106, 108, 112, 118, 121, 122, 126, 139, 139, 142, 147, 155, 161, 165, 169, 172, 181, 186, 194, 194, 202, 207, 216, 216, 219, 239, 252, 260, 260, 270, 297, 301, 305, 313, 321, 350, 360, 365, 367, 380, 395, 401, 404, 427, 445, 454, 455, 473, 481, 494, 508, 508, 516, 523, 541, 561, 565, 577, 581, 585, 602, 613, 615, 628, 632, 635, 883, 888, 893, 931, 933, 947, 948, 1007, 1024, 1035, 1077, 1098, 1113, 1145, 1173, 1173], "ζ = 1": [35, 44, 62, 82, 96, 105, 109, 112, 113, 115, 115, 116, 122, 123, 128, 128, 134, 147, 147, 149, 164, 180, 181, 182, 187, 188, 189, 201, 216, 222, 224, 225, 228, 240, 244, 254, 263, 265, 274, 282, 289, 306, 309, 325, 332, 349, 369, 372, 387, 402, 406, 421, 456, 464, 472, 474, 487, 489, 494, 509, 516, 527, 535, 553, 569, 579, 586, 592, 602, 612, 619, 622, 637, 640, 886, 887, 889, 929, 932, 932, 972, 1002, 1024, 1028, 1085, 1112, 1125, 1133, 1169, 1172]}, "(0, 0, ζ)": {"ζ = 0": [0, 0, 0, 32, 39, 62, 75, 92, 96, 101, 106, 106, 112, 112, 128, 134, 138, 144, 151, 153, 155, 160, 161, 167, 178, 185, 191, 194, 195, 213, 223, 226, 230, 235, 238, 266, 279, 284, 307, 314, 328, 333, 344, 355, 362, 364, 383, 393, 397, 401, 408, 430, 437, 443, 453, 460, 471, 486, 501, 519, 521, 537, 542, 558, 562, 573, 581, 581, 606, 606, 617, 620, 627, 630, 879, 891, 923, 932, 935, 949, 955, 956, 1017, 1062, 1073, 1078, 1114, 1119, 1174, 1205], "ζ = 1/4*": [10, 25, 28, 53, 63, 65, 70, 87, 99, 101, 107, 111, 111, 114, 126, 128, 138, 141, 150, 153, 155, 158, 162, 170, 179, 183, 190, 193, 197, 210, 224, 226, 230, 234, 239, 253, 281, 284, 305, 315, 329, 333, 344, 355, 359, 372, 385, 394, 397, 397, 412, 430, 436, 444, 452, 459, 471, 487, 500, 520, 521, 536, 542, 558, 563, 573, 581, 582, 606, 607, 617, 620, 627, 630, 880, 891, 922, 933, 937, 949, 954, 955, 1017, 1062, 1073, 1078, 1113, 1120, 1174, 1206], "ζ = 1/2": [14, 24, 46, 60, 66, 68, 77, 97, 103, 103, 107, 110, 110, 124, 128, 131, 133, 138, 141, 148, 152, 160, 165, 172, 176, 181, 189, 194, 201, 201, 224, 227, 227, 233, 240, 245, 281, 284, 302, 316, 329, 333, 344, 355, 357, 377, 387, 393, 395, 397, 415, 430, 436, 446, 451, 458, 470, 488, 498, 520, 522, 536, 542, 559, 563, 572, 581, 583, 606, 608, 618, 619, 626, 630, 881, 891, 921, 933, 940, 949, 953, 955, 1017, 1062, 1073, 1078, 1113, 1121, 1173, 1207]}}, "density_of_states": {"bin_width_cm-1": 100, "percent_of_modes": [8, 23, 13, 11, 10, 10, 7, 0, 3, 6, 4, 5, 0], "percent_imaginary": 0.1}, "mean_frequency_cm-1": null, "zero_point_energy_meV_per_atom": null, "vibrational_entropy_J_per_K_mol_atoms": null, "isochoric_heat_capacity_J_per_K_mol_atoms": null}, "structure": {"cell": {"a": 9.785, "b": 7.999, "c": 9.714, "beta": 119.28}, "sites": [["Cu", "4g", 0, 0.1893, 0], ["Zn", "4i", 0.1529, 0, 0.6111], ["Zn", "8j", 0.0115, 0.3044, 0.3317], ["P", "4i", 0.2415, 0, 0.3576], ["P", "4i", 0.2981, 0, 0.9989], ["O", "4h", 0, 0.179, 0.5], ["O", "4i", 0.1416, 0, 0.0055], ["O", "4i", 0.2666, 0, 0.8307], ["O", "4i", 0.3118, 0, 0.5431], ["O", "4i", 0.3821, 0, 0.3289], ["O", "8j", 0.1022, 0.3426, 0.9159], ["O", "8j", 0.1477, 0.1594, 0.2891]], "relaxed_in": "r²SCAN", "starting_structure": "a calculated one from the Materials Project"}, "ground_state": {"method": "r²SCAN", "program": "our DFT code", "energy_above_hull_meV_per_atom": 36, "magnetic_order": "antiferromagnetic"}, "notes_on_the_results": {"notes": ["The force constants are from frozen waves at 6 distinct wavevectors, on a superlattice that is at least 12 Å across. One more wave was calculated, where the interpolation was imaginary. 2 further waves were calculated apart, and the interpolation doesn't use them.", "It isn't settled whether any mode is imaginary. The lowest calculated mode is 10i cm⁻¹ at q = (1/2, 0, −1/4). That mode's stiffness is within the calculation's noise of zero. It has 35% of its kinetic energy on Zn, 31% on Cu and 28% on O.", "The sums over the modes don't count as values, since they need every mode to be real, which is in doubt. With every imaginary mode taken as a real one of the same size, the sums over the zone give a mean frequency of 435 cm⁻¹, a zero-point energy of 80.9 meV per atom, and at 298 K an entropy of 19.2 and a heat capacity of 17.4 J/(K·mol of atoms). The lowest gap in the spectrum runs from 543 to 553 cm⁻¹.", "The forces are those of its calculated antiferromagnetic order at 0 K.", "The dispersion's lines are in the reciprocal axes of the conventional cell, and run from Γ up to the wave that doubles the primitive cell. A point with * is interpolated, which is least sure for the lowest branches, and can make a real mode imaginary. At ζ = 0 the longitudinal modes have their shift for that direction. A mode with * that lies below the lowest calculated one may be the interpolation's own error. Here the interpolation may well make the lowest modes too soft.", "The remaining notes are on the crystal's structure and ground state.", "Without a U, the gap in r²SCAN of a compound with moments on an open d shell can be several times too narrow."]}, "run_times": {"this_property": ["Our DFT code, r²SCAN single point, 276 runs (spin-polarised): from 39 s (60 atoms, 32 k-points) to 11 min (240 atoms, 12 k-points) on 16 vCPUs (AMD EPYC), summing to 12 h.", "Our DFT code, r²SCAN single point, 26 runs (360 atoms, 8 k-points, spin-polarised): 4.0 to 5.3 min each on 32 vCPUs (AMD EPYC), summing to 1.9 h.", "Our DFT code, PBEsol+U single point, 3 runs (60 atoms, spin-polarised): from 16 s (16 k-points) to 51 s (64 k-points) on 16 vCPUs (AMD EPYC), summing to 86 s.", "Our DFT code, PBEsol+U search for the lowest filling of the orbitals (60 atoms, 6 k-points, spin-polarised, light settings): 85 s on 16 vCPUs (AMD EPYC).", "Our DFT code, PBEsol+U relaxation (60 atoms, 16 k-points, spin-polarised, 6 steps): 44 s on 16 vCPUs (AMD EPYC).", "Our DFT code, PBEsol+U single point with band energies, 2 runs (60 atoms, 64 k-points, spin-polarised): 69 s (bands at 21 k-points) and 2.3 min (bands at 69 k-points) on 16 vCPUs (AMD EPYC).", "Our DFT code, PBEsol+U DFPT permittivity and Born charges with their ground state (60 atoms, 32 k-points, further k-points of its own for the field's response, spin-polarised): 2.9 min on 16 vCPUs (AMD EPYC).", "phonopy, phonon spectrum and thermal properties from given force constants (30 atoms): 18 s on 4 vCPUs (AMD EPYC).", "phonopy, phonon density of states from given force constants (30 atoms): 8 s on 4 vCPUs (AMD EPYC).", "phonopy, phonon dispersion from given force constants (30 atoms): 2 s on 4 vCPUs (AMD EPYC).", "Together these used 250 vCPU-hours."]}}